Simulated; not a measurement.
{"material": "an amorphous solid of 12.0% As, 33.0% Ge, 55.0% Se by atoms", "nominal_atomic_percent": {"As": 12.0, "Ge": 33.0, "Se": 55.0}, "how_its_cells_were_made": "A learned potential (a NEP) cooled 6 melts of about 100 atoms (starting temperature 1200 K) at 0.7 K/ps, under 0.3 GPa, and another, PET-MAD, annealed them. VASP, in r²SCAN+rVV10 without spin, then relaxed each glass's atoms and volume at 0 K. The melts were cooled under a load, which was chosen to bring six trial glasses near their measured densities. So fast a quench leaves more disorder than a real glass has, and the composition may really crystallise or unmix.", "cell": "Number 4 of 6. One cell's values scatter about the glass's.", "atoms_in_the_cell": {"As": 12, "Ge": 33, "Se": 55}, "structure": {"method": "A learned potential's quench, last relaxed in r²SCAN+rVV10 by our DFT code.", "cubic_cell_side_angstrom": 14.185, "positions_angstrom": {"As": [[10.19, 10.16, 14.06], [9.79, 5.77, 12.1], [8.57, 9.62, 4.71], [7.77, 6.27, 5.96], [9.38, 1.41, 12.87], [12.25, 11.4, 0.51], [8.52, 11.21, 10.35], [11.95, 6.89, 12.57], [13.79, 9.4, 0.48], [9.48, 2.95, 10.83], [13.29, 11.79, 6.97], [8.15, 7.62, 12.25]], "Ge": [[7.87, 13.99, 4.08], [11.66, 2.34, 13.24], [3.69, 4.17, 11.0], [9.1, 1.84, 5.03], [8.47, 5.35, 3.74], [13.9, 13.8, 12.55], [8.86, 6.86, 1.75], [5.37, 8.02, 0.17], [1.31, 13.97, 4.56], [4.78, 0.52, 6.74], [7.74, 10.97, 6.7], [12.09, 0.24, 3.66], [13.21, 9.27, 9.74], [1.63, 6.83, 3.26], [2.47, 0.62, 11.18], [4.23, 14.04, 3.14], [2.56, 5.53, 0.04], [5.52, 1.71, 9.77], [1.73, 6.79, 9.41], [11.68, 8.22, 0.49], [0.44, 8.42, 6.44], [4.98, 12.42, 10.83], [13.51, 1.95, 6.23], [6.09, 10.45, 13.71], [9.48, 12.38, 3.1], [3.37, 12.95, 14.1], [14.17, 9.71, 3.03], [13.96, 5.02, 7.07], [6.77, 9.57, 9.79], [4.92, 5.42, 2.81], [8.25, 2.71, 7.24], [9.46, 4.88, 0.24], [1.89, 2.36, 3.96]], "Se": [[0.21, 5.02, 9.47], [1.13, 8.72, 10.67], [9.58, 11.18, 8.22], [0.39, 13.96, 6.98], [0.63, 5.64, 1.45], [5.86, 3.45, 11.5], [10.83, 0.24, 5.72], [1.18, 10.65, 6.53], [4.08, 10.94, 0.89], [3.11, 12.98, 9.57], [12.1, 12.27, 12.44], [1.4, 12.17, 13.07], [5.61, 7.66, 2.58], [12.64, 8.16, 7.7], [3.16, 5.37, 4.42], [3.08, 2.43, 9.44], [0.1, 0.68, 10.5], [6.58, 3.92, 3.53], [8.48, 11.01, 1.42], [3.06, 7.76, 13.72], [10.67, 10.82, 4.51], [1.83, 4.07, 12.5], [4.89, 10.03, 11.31], [10.64, 14.07, 1.85], [13.56, 1.23, 0.06], [11.24, 7.05, 2.46], [1.49, 2.96, 6.39], [6.35, 13.53, 2.28], [4.48, 1.73, 4.55], [5.83, 9.95, 7.65], [5.85, 2.83, 7.44], [13.23, 2.35, 3.86], [7.09, 13.11, 9.94], [3.14, 12.39, 4.48], [5.23, 13.69, 12.81], [10.14, 3.63, 3.91], [6.51, 6.21, 13.29], [11.36, 8.82, 11.18], [8.19, 2.81, 0.14], [9.18, 1.35, 8.94], [7.52, 7.36, 9.92], [13.72, 7.4, 4.4], [12.16, 3.25, 7.53], [2.4, 9.01, 3.12], [8.99, 4.96, 7.6], [3.97, 6.29, 10.03], [13.69, 12.67, 3.59], [9.5, 7.97, 6.16], [11.75, 4.15, 0.55], [2.35, 7.26, 7.15], [4.35, 4.25, 0.86], [2.83, 0.59, 1.37], [7.08, 13.39, 6.28], [13.17, 11.66, 9.39], [11.88, 2.92, 10.94]]}}, "density": {"method": "The volume that VASP's r²SCAN+rVV10 gave after the learned potential's quench.", "known_error": "It was about 4% under the measured density in 32 chalcogenide glasses and films.", "g_per_cm3": 4.44}, "thermal_conductivity": {"method": "Calculated by the harmonic theory of Allen and Feldman, in r²SCAN+rVV10 without spin, by our plane-wave PAW DFT code. That relaxed the cell's atoms again at its volume, to 0.003 eV/Å, and found its force constants by perturbation theory, at 300 eV and Γ. They were interpolated to 4×4×4 wavevectors, with the long-ranged forces of the Born charges. A mode's diffusivity sums its couplings to the others by the heat flux, and we gave that sum's delta function a Gaussian's standard deviation of 0.42 meV, which is four spacings of the lower half of the modes. The modes have Bose–Einstein statistics, and the structure is frozen at every temperature. Anharmonicity, the long free paths of sound waves, any electrons' heat and a film's interfaces are left out.", "known_error": "It usually reads low, and it failed its check on changes. For about 35 chalcogenide glasses and films at room temperature, it gave a median of about 0.75 of the measured value, and 0.6 to 1.15 for eight in ten. Most bulk selenides read about 0.7, as did Ge₂Sb₂Te₅, the best-measured film, while one laboratory's films and two Te-rich glasses mostly read high. It followed the changes among bulk Ge–Ga–Se glasses, but among like tellurides it did worse than assuming none. Other temperatures are unchecked, and many such glasses soften or crystallise below 600 K.", "at_300_k_w_per_m_k": 0.174, "along_x_y_and_z_at_300_k_w_per_m_k": [0.165, 0.18, 0.176], "by_temperature_w_per_m_k": {"100 K": 0.153, "150 K": 0.164, "200 K": 0.169, "250 K": 0.172, "300 K": 0.174, "400 K": 0.175, "500 K": 0.176, "600 K": 0.176}}, "dielectric_response": {"method": "Perturbation theory in r²SCAN+rVV10 by our DFT code, on one shifted k-point, with the ions' part from the harmonic modes at Γ. One soft mode can dominate that part in a cell.", "known_error": "These weren't checked against measurements, and defect levels in a quenched cell's gap can inflate them. In 99 chalcogenide cells the electronic constant was a median 6% above that of a method in VASP, and the static one 9%.", "electronic_dielectric_constant": 8.27, "static_dielectric_constant": 12.4, "mean_born_charges_e": {"As": 0.53, "Ge": 2.21, "Se": -1.44}}, "run_times": ["r²SCAN+rVV10 relaxation, perturbation theory with a field and Allen–Feldman sums in our DFT code (100 atoms): 1,082 s on 16 vCPUs (AMD EPYC)."]}